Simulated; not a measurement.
{"formula": "KUVO6", "space_group": "P2_1/c", "property": "spin–orbit splittings at the band edges", "method": {"name": "r²SCAN with spin–orbit coupling", "program": "dft", "known_error": "In our tests on 11 semiconductors with no atom heavier than tellurium, r²SCAN's split-off energies were typically 5% under the measured ones (in Carrier and Wei, arXiv:cond-mat/0403409), while its gaps are usually too narrow, and its spin splittings have had only one test against measurement (Sakano et al., arXiv:1205.3005)."}, "notes": ["The bands, and so the gap, were made self-consistent with spin–orbit coupling, with no atom moved.", "The crystal has an inversion, which with time reversal keeps every level twofold, so no band's spins are split.", "The remaining notes are on the crystal's structure and ground state.", "Where empty 5f levels set the gap, that in r²SCAN can be far narrower than a hybrid functional's, and we haven't tested it against measurement.", "With spin–orbit coupling a gap in r²SCAN is usually too narrow, so it needn't be nearer the real one than the gap without."], "caution": "The crystal's structure or ground state is in some doubt; see the notes after the results.", "values": {"r²SCAN_gap_without_the_coupling_eV": 2.38, "r²SCAN_gap_with_the_coupling_eV": 2.01, "valence_top_at": "Γ", "conduction_bottom_at": "Γ", "valence_spin_splitting_meV": 0, "valence_spin_splitting_coefficient_α_eV_Å": 0, "conduction_spin_splitting_meV": 0, "conduction_spin_splitting_coefficient_α_eV_Å": 0}, "structure": {"cell": {"a": 6.705, "b": 8.347, "c": 10.482, "beta": 102.4}, "sites": [["K", "4e", 0.0354, 0.2103, 0.3414], ["U", "4e", 0.4862, 0.0217, 0.1805], ["V", "4e", 0.3805, 0.6464, 0.9477], ["O", "4e", 0.1426, 0.6276, 0.9488], ["O", "4e", 0.2195, 0.074, 0.135], ["O", "4e", 0.2466, 0.0306, 0.7722], ["O", "4e", 0.4014, 0.7088, 0.7845], ["O", "4e", 0.4588, 0.0617, 0.3951], ["O", "4e", 0.4572, 0.6561, 0.5058]], "relaxed_in": "r²SCAN", "starting_structure": "a calculated one from the Materials Project"}, "ground_state": {"method": "r²SCAN", "program": "dft", "energy_above_hull_meV_per_atom": 0, "magnetic_order": "none"}, "notes_on_the_results": {"notes": ["Without the coupling, neither edge is a threefold level that lies clear of the other bands, so no split-off energy is given.", "The remaining notes are on the crystal's structure and ground state.", "The ground state's band edges weren't searched for again with spin–orbit coupling, so its gap with that may be too wide."]}, "run_times": {"this_property": ["r²SCAN+SOC single point with band energies (36 atoms, 24 k-points, with a search for the band edges over many further k-points): 49 s on 16 vCPUs (AMD EPYC)."]}}